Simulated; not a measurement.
{"conductor": "TaC (rock salt)", "space_group": "Fm-3m (225)", "shape": "a free-standing wire along [110]", "atoms_in_the_bare_cut's_repeat": "Ta2C2", "nominal_diameter_nm_at_r²SCAN's_lattice": 0.42, "series": ["The wires of TaC (rock salt) along [110]"], "about": "The ballistic conductance counts the channels that are open along the current, with the atoms at rest. It's the most that this perfect periodic structure could pass, with ideal contacts, and isn't a resistivity: a real line conducts far less once it's longer than a mean free path, and roughness can scatter its surface's states most.", "method": "Plane-wave PAW DFT in VASP, in r²SCAN, PBEsol and RPBE, at 450 eV, with the datasets C and Ta_pv, about 11 Å of vacuum and no dipole correction. The structure is r²SCAN's, and in PBEsol and RPBE it's scaled evenly to that method's own bulk volume, without being relaxed again. The self-consistent run, which gives the work function, has a Gaussian smearing of 0.06 eV, and k-points that span 60 Å or more. In its fixed potential we took the bands and their slopes at 101 k-points in r²SCAN, on a mesh that is 10 times as fine near the Fermi level. Our own script then continued each level linearly across its cell of that mesh, found the chemical potential at 300 K, and averaged the number of open channels over the electrons' energies. The bulk's values are calculated likewise, along the same direction. The nominal diameter and cross-section are those of a cylinder that holds the conductor's atoms at the bulk's mean volume for an atom. The excess energy is at 0 K, over as much of the bulk crystal as its atoms make. 1 fΩ m² is 10⁻¹⁵ Ω m², and one quantum is 77.5 µS.", "structure_found_by": "Of the round cuts of about this diameter through the crystal, we took the one that breaks the fewest bonds for its girth and keeps near the formula, by a count of bonds and not by DFT. It keeps r²SCAN's bulk lattice along its axis, in the shortest repeat. PBEsol relaxed all its atoms, both as cut and from a shaken start with no symmetry. The shaken one ended no lower, to within 4 meV, so r²SCAN then relaxed the other. Longer repeats and other packings weren't searched, so it needn't be the lowest form, and a real wire might reconstruct or break up. r²SCAN's relaxation has 0.1 eV of smearing, and k-points that span 80 Å or more. With those it also tried a start with parallel moments and one with mixed signs. The cell is 0.466 eV lower with moments, so it was relaxed again with them, and the other methods start from those. Each method's final run also started from larger moments, whose state is taken, with no further relaxation, if it's over 3 meV lower. r²SCAN was also searched again with its final run's settings, from parallel and mixed moments, and the lowest settled state is taken if it's over 3 meV lower, in that method alone and with no further relaxation. Another magnetic order may be lower still.", "tests": "Our sums gave free electrons' exact conductance within 1% in one, two and three dimensions, but they can miscount at a node or a small gap, usually upwards, unless the mesh there is very fine. Several metals' bulk conductances are within about 1% of those that a second code, our DFT code, gave by another method, and CoSi's and CuAl2's within 3%. A finer mesh moved most tested bulks' by at most about 1%. In six wires, of Cu, Ru, Mo, NiAl, CoSi and NbAs, a cutoff of 600 eV, 5 Å more vacuum or denser k-points in the self-consistent run moved r²SCAN's conductance by at most 1.3%, its excess energy by 0.2% and its work function by 0.09 eV (2%). Two other settings matter more. ", "lab_check": "The conductance hasn't been checked against measurements. The work functions missed our check, on 24 clean faces of ten elements, in films of 1.5 nm or more, against Derry, Kern and Worth's recommended values (as arXiv:1902.07811 quotes them). On average r²SCAN's were 0.28 eV (5.9%) off, PBEsol's 0.20 eV (4.2%) and RPBE's 0.41 eV (8.7%), mostly too low, where our mark was 5%. Their changes between faces were 38 to 43% off, against a mark of 35%, though about 89% had the right sign.", "doubts": ["Some of these results are doubtful; see the notes after them."], "results": {"r²SCAN": {"ballistic_conductance_along": {"[110]": {"in_quanta_of_2e2_over_h": 0.0247, "per_area_of_the_cross_section_per_fOhm_m2": 0.0136, "the_bulk's_per_fOhm_m2": 1.07, "over_the_bulk's": 0.0126, "quanta_with_the_chemical_potential_shifted_by_eV": {"-0.2": 1.03, "-0.1": 0.359, "+0.1": 0.391, "+0.2": 0.968}, "conductivity_over_the_bulk's_if_all_states_had_one_lifetime": 0.0028}}, "gap_eV": 0.23, "density_of_states_at_the_chemical_potential_per_eV_and_atom_of_the_conductor": 0.02, "the_bulk's_density_of_states": 0.3, "work_function_eV": 4.2, "excess_energy_eV_per_atom": 2.203, "excess_energy_per_nominal_surface_J_m2": 3.36, "moments_in_the_atoms'_spheres_muB": {"least": -0.05, "most": 0.45, "sum": 0.8}}, "PBEsol": {"lengths_scaled_by": 0.9945, "ballistic_conductance_along": {"[110]": {"in_quanta_of_2e2_over_h": 0.7, "per_area_of_the_cross_section_per_fOhm_m2": 0.389, "the_bulk's_per_fOhm_m2": 1.08, "over_the_bulk's": 0.359, "quanta_with_the_chemical_potential_shifted_by_eV": {"-0.2": 2.68, "-0.1": 1.66, "+0.1": 0.977, "+0.2": 0.995}, "percent_in_the_up_spin": 100, "conductivity_over_the_bulk's_if_all_states_had_one_lifetime": 0.136}}, "gap_eV": 0.04, "density_of_states_at_the_chemical_potential_per_eV_and_atom_of_the_conductor": 0.36, "the_bulk's_density_of_states": 0.309, "work_function_eV": 4.21, "excess_energy_eV_per_atom": 2.39, "excess_energy_per_nominal_surface_J_m2": 3.68, "moments_in_the_atoms'_spheres_muB": {"least": -0.04, "most": 0.45, "sum": 0.82}}, "RPBE": {"lengths_scaled_by": 1.0068, "ballistic_conductance_along": {"[110]": {"in_quanta_of_2e2_over_h": 0.733, "per_area_of_the_cross_section_per_fOhm_m2": 0.397, "the_bulk's_per_fOhm_m2": 1.06, "over_the_bulk's": 0.375, "quanta_with_the_chemical_potential_shifted_by_eV": {"-0.2": 2.04, "-0.1": 1.21, "+0.1": 0.98, "+0.2": 0.995}, "percent_in_the_up_spin": 100, "conductivity_over_the_bulk's_if_all_states_had_one_lifetime": 0.155}}, "density_of_states_at_the_chemical_potential_per_eV_and_atom_of_the_conductor": 0.346, "the_bulk's_density_of_states": 0.321, "work_function_eV": 4.09, "excess_energy_eV_per_atom": 1.977, "excess_energy_per_nominal_surface_J_m2": 2.97, "moments_in_the_atoms'_spheres_muB": {"least": -0.04, "most": 0.46, "sum": 0.84}}, "PBEsol+SOC": {"no_result": "It's magnetic in PBEsol, and we added spin–orbit coupling only where there are no moments."}}, "agreement_on_the_conductance_per_area": {"[110]": {"range_across_methods_as_percent_of_their_mean": 144, "it_is": "below the bulk's in every method"}}, "inside_the_wire": {"about": "In r²SCAN.", "a_bond_joins_atoms_of_the_ideal_cut_within_A": 2.68, "percent_of_the_bulk's_bonds_lost": 50, "mean_change_in_a_bond's_length_percent": -10.2, "widest_distance_across_between_nuclei_A": 2.4, "percent_of_atoms_that_lost_a_bond": 100}, "structure_in_r²SCAN": {"repeat_A": [[3.1587, 0.0, 0.0]], "currents'_directions": {"[110]": [1.0, 0.0, 0.0]}, "atoms_A": [["Ta", 0.0, 2.949, 4.814], ["C", 1.579, 2.291, 5.865], ["C", 0.0, 4.559, 6.0], ["Ta", 1.579, 3.901, 7.051]], "their_moments_muB": [0.45, -0.05, -0.05, 0.45]}, "notes_on_the_results": {"doubts": ["It has moments in r²SCAN, unlike the bulk in these runs. r²SCAN tends to overestimate a metal's moments, so they may be too large or spurious.", "In r²SCAN and PBEsol it has a gap, so only thermal carriers conduct, and their number is very unsure, as these functionals usually underestimate gaps. The work function is then counted from within that gap.", "In RPBE the conductance changes by over half within 0.1 eV of the chemical potential, so a small error in the levels would move it much."]}, "run_times": ["r²SCAN relaxation of a bulk crystal, in VASP, 2 runs (2 atoms): 13 to 32 s each on 16 vCPUs (AMD EPYC, Intel Xeon).", "r²SCAN bands of a bulk crystal, in VASP (2 atoms): 261 s on 16 vCPUs (Intel Xeon).", "PBEsol relaxation of a bulk crystal, in VASP, 2 runs (2 atoms): 7 to 17 s each on 16 vCPUs (AMD EPYC, Intel Xeon).", "PBEsol bands of a bulk crystal, in VASP (2 atoms): 81 s on 16 vCPUs (Intel Xeon).", "RPBE relaxation of a bulk crystal, in VASP, 2 runs (2 atoms): 14 to 15 s each on 16 vCPUs (AMD EPYC, Intel Xeon).", "RPBE bands of a bulk crystal, in VASP (2 atoms): 110 s on 16 vCPUs (Intel Xeon).", "PBEsol bands with spin–orbit coupling of a bulk crystal, in VASP (2 atoms): 362 s on 16 vCPUs (Intel Xeon).", "PBEsol relaxation of a wire, in VASP, 2 runs (4 atoms): 35 to 40 s each on 16 vCPUs (AMD EPYC, Intel Xeon).", "r²SCAN relaxation of a wire, in VASP, 2 runs (4 atoms): 104 to 215 s each on 16 vCPUs (AMD EPYC, Intel Xeon).", "r²SCAN single point of a wire, in VASP, 5 runs (4 atoms): 63 to 113 s each on 16 vCPUs (AMD EPYC, Intel Xeon).", "r²SCAN bands of a wire, in VASP (4 atoms): 593 s on 16 vCPUs (AMD EPYC).", "r²SCAN single point of a bulk crystal, in VASP (2 atoms): 60 s on 16 vCPUs (AMD EPYC).", "PBEsol bands of a wire, in VASP (4 atoms): 199 s on 16 vCPUs (AMD EPYC).", "PBEsol single point of a wire, in VASP (4 atoms): 31 s on 16 vCPUs (AMD EPYC).", "PBEsol single point of a bulk crystal, in VASP (2 atoms): 29 s on 16 vCPUs (AMD EPYC).", "RPBE bands of a wire, in VASP (4 atoms): 292 s on 16 vCPUs (AMD EPYC).", "RPBE single point of a wire, in VASP (4 atoms): 33 s on 16 vCPUs (AMD EPYC).", "RPBE single point of a bulk crystal, in VASP (2 atoms): 25 s on 16 vCPUs (Intel Xeon)."]}